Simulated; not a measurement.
{"title": "B in place of Ga, by its depth in GaAs(111)B-2×2", "sort": "surface segregation", "process": "epitaxy on GaAs from the vapour, or its doping, pretreatment or contamination", "equation": "B (deep) + Ga (shallow) → B (shallow) + Ga (deep)", "surface": "GaAs(111)B-2×2: one As trimer and one rest atom in each 2×2 unit. It is clean.", "series": [{"series": "surface segregation, as the dopant changes (its sublattice: cation sites; crystal: GaAs; face: (111)B-2×2; cover: none)", "what_changes": "the dopant", "here": "B"}, {"series": "surface segregation, as the face changes (dopant: B; its sublattice: cation sites; crystal: GaAs; cover: none)", "what_changes": "the face", "here": "(111)B-2×2"}], "method": {"slab": "The slab has 10 atomic layers, and was built at the bulk's r²SCAN+rVV10 lattice constants. Its lowest two layers are held, as is the underside's ending of H on three dangling bonds in four and AsH₃ on the fourth. The top's reconstruction and cover were chosen, and weren't tested against others. The dopant was relaxed from the lattice's sites. No other form, such as an interstitial, was searched for. For this record DFT relaxed all but the 45 held atoms of the slab's 150 (Ga₅₉BAs₇₂H₁₈), in a periodic cell of 13.83 by 13.83 Å at 60° (1.66 nm²) that is 32.5 Å high.", "dft": "Plane-wave PAW DFT in our DFT code, with a cutoff of 510 eV (around which the plane waves fade out), a 2×2 mesh of k-points shifted from Γ by 0.5 and 0.5 of a step, Gaussian smearing of 0.02 eV and a dipole correction. Structures were converged on r²SCAN+rVV10's own forces, to 0.03 eV/Å unless a doubt says otherwise, by our optimiser, in which a learned potential only chooses the next point. Each energy is then a single point with a search for lower electronic states, magnetic ones included. The values in HSE06-D3(BJ), rev-vdW-DF2, RPBE and ωB97M-V are such single points on r²SCAN+rVV10's structures, and not those methods' own minima or saddles. RPBE has no dispersion term, so can put a state that dispersion binds, as it does a large adsorbed molecule, far too high.", "search": "Each slab was relaxed by DFT from the built lattice, with no search for rebuilt forms, so a lower form may exist."}, "known_errors": ["This sort of step missed our check against measurements. Against 6 measured segregation enthalpies on Si(001) and Ge(001), r²SCAN+rVV10 was off by 0.29 eV on average (53% of their mean size), and too low in 4. On the same structures the error was 0.30 eV (53%) in HSE06-D3(BJ), 0.26 eV (47%) in rev-vdW-DF2, 0.28 eV (51%) in RPBE. Of 9 differences over 0.3 eV between those cases, r²SCAN+rVV10 had the right sign in 8, and was off by 0.39 eV (72%) on average. The references are all one laboratory's, from growth that may not have reached equilibrium, and no compound was checked.", "On our structures, mostly of non-metals, VASP's single points repeated 133 of r²SCAN+rVV10's barriers to 0.008 eV on average (1% of their mean size), and 159 reaction energies to 0.012 eV (1%). A finer k-mesh moved such values by under 0.01 eV on average (under 1%), and by 0.17 eV at most.", "Segregation energies can depend more on the k-mesh than that average, where the dopant gives a carrier. A dopant can also give its carrier to the surface's own states, and its energy then needn't have levelled off by the deep reference's layer.", "Energies are electronic ones, extrapolated to no smearing, with no zero-point, thermal or entropy terms and no spin–orbit coupling. They hold for this slab and coverage, and the slab's size wasn't varied for this case."], "values": [{"quantity": "segregation energy to the second atomic layer", "definition": "The neutral slab's energy with the B atom there, less that with it in the sixth atomic layer, so it's negative where the shallower site is favoured. There is one B atom to 166 Å² of the face, so neither state is the dilute bulk's. Where a layer has several such sites, the lowest counts.", "eV": {"r²SCAN+rVV10": -0.52, "HSE06-D3(BJ)": -0.56, "rev-vdW-DF2": -0.45, "RPBE": -0.49, "ωB97M-V": -0.56}, "agreement": "The slab's 4 methods with dispersion agree on the sign, and span 0.11 eV, or 21% of r²SCAN+rVV10's value. RPBE, without dispersion, has the same sign as r²SCAN+rVV10."}, {"quantity": "segregation energy to the fourth atomic layer", "definition": "As for the value before, at this site.", "eV": {"r²SCAN+rVV10": 0.12, "HSE06-D3(BJ)": 0.13, "rev-vdW-DF2": 0.1, "RPBE": 0.09, "ωB97M-V": 0.14}, "agreement": "The slab's 4 methods with dispersion agree on the sign, and span 0.04 eV, or 33% of r²SCAN+rVV10's value. RPBE, without dispersion, has the same sign as r²SCAN+rVV10."}], "states": {"about": "All of these are r²SCAN+rVV10's, unless a key names another method. An atom's number is its place in the cell, and a bonded neighbour is any atom within about 1.3 times the sum of the covalent radii, which at a saddle can be a mere contact. Bader's charges are left out where their basins were doubtful, and on a slab with covalent bonds between like atoms, where their signs can mislead. Löwdin's are on another scale, and are too positive by the electrons that their orbitals miss, as their mean shows. A slab's gap and edges are those of the whole thin slab at its k-points, surface states and underside included, so they aren't the material's own. Those points omit Γ, so they can overstate even the slab's gap, and serve only to compare states. The dipole is the whole cell's, and is positive where its positive end is on top.", "each": [{"state": "B in the second atomic layer", "formula": "Ga₅₉BAs₇₂H₁₈", "forms_relaxed_by_dft": 2, "bonded_neighbours_Å": {"B18": "As30 2.08, As7 2.13, As4 2.13, As6 2.13"}, "loewdin_charges_e": {"B18": -0.46, "mean of all atoms": 0.03}, "gap_eV": {"r²SCAN+rVV10": 1.73, "HSE06-D3(BJ)": 2.1}, "band_edges_from_the_vacuum_eV": {"r²SCAN+rVV10": {"highest_filled": -5.25, "lowest_empty": -3.52}, "HSE06-D3(BJ)": {"highest_filled": -5.42, "lowest_empty": -3.31}}, "dipole_e_Å": -1.56, "positions_Å": "As4 8.24 2.29 22.49; As6 11.19 3.99 22.50; As7 8.24 5.70 22.50; B18 9.22 3.99 21.69; As30 9.22 3.99 19.60"}, {"state": "B in the fourth atomic layer", "formula": "Ga₅₉BAs₇₂H₁₈", "forms_relaxed_by_dft": 2, "bonded_neighbours_Å": {"B41": "As53 2.15, As30 2.15, As31 2.17, As27 2.17"}, "loewdin_charges_e": {"B41": -0.39, "mean of all atoms": 0.03}, "gap_eV": {"r²SCAN+rVV10": 1.71, "HSE06-D3(BJ)": 2.1}, "band_edges_from_the_vacuum_eV": {"r²SCAN+rVV10": {"highest_filled": -5.26, "lowest_empty": -3.55}, "HSE06-D3(BJ)": {"highest_filled": -5.43, "lowest_empty": -3.33}}, "dipole_e_Å": -1.57, "positions_Å": "As27 5.90 2.24 19.48; As30 8.97 3.99 19.23; As31 5.90 5.75 19.48; B41 6.89 3.99 18.68; As53 6.89 3.99 16.53"}, {"state": "B in the sixth atomic layer", "formula": "Ga₅₉BAs₇₂H₁₈", "forms_relaxed_by_dft": 2, "bonded_neighbours_Å": {"B65": "As77 2.15, As55 2.16, As51 2.16, As53 2.16"}, "loewdin_charges_e": {"B65": -0.39, "mean of all atoms": 0.03}, "gap_eV": {"r²SCAN+rVV10": 1.74, "HSE06-D3(BJ)": 2.12}, "band_edges_from_the_vacuum_eV": {"r²SCAN+rVV10": {"highest_filled": -5.27, "lowest_empty": -3.52}, "HSE06-D3(BJ)": {"highest_filled": -5.44, "lowest_empty": -3.31}}, "dipole_e_Å": -1.56, "positions_Å": "As51 3.60 2.24 16.15; As53 6.63 3.99 16.16; As55 3.60 5.75 16.15; B65 4.61 3.99 15.40; As77 4.60 3.99 13.25"}]}, "run_times": ["r²SCAN+rVV10 relaxation in our DFT code, with the learned potential PET-MAD choosing the steps, 6 runs (150 atoms): 165 to 284 s each on 32 vCPUs (AMD EPYC, Intel Xeon).", "r²SCAN+rVV10 single point in our DFT code, with a search for lower electronic states, 6 runs (150 atoms): 230 to 508 s each on 32 vCPUs (AMD EPYC, Intel Xeon).", "rev-vdW-DF2 single point in our DFT code, with a search for lower electronic states, 3 runs (150 atoms): 159 to 478 s each on 32 vCPUs (AMD EPYC, Intel Xeon).", "RPBE single point in our DFT code, with a search for lower electronic states, 3 runs (150 atoms): 149 to 308 s each on 32 vCPUs (AMD EPYC, Intel Xeon).", "a run of our DFT code that needed more memory, 6 runs (150 atoms): 425 to 2,911 s each on 32 vCPUs (AMD EPYC, Intel Xeon).", "HSE06-D3(BJ) single point in our DFT code, with a search for lower electronic states, 3 runs (150 atoms): 60 to 61 s each on one H100.", "ωB97M-V single point in our DFT code, with a search for lower electronic states, 3 runs (150 atoms): 191 to 194 s each on one H100."]}